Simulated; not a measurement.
{"formula": "YAu2Sn", "space_group": "P6_3/mmc", "property": "orbital make-up of the electronic states", "method": {"name": "r²SCAN, with Löwdin's projections of the states", "program": "our DFT code", "known_error": "In our tests on 61 crystals, our DFT code and VASP agreed within 0.05 eV on a centre and 1 point on a share nine times in ten, but another choice of orbitals often changes a share by 10 to 60% of itself, and typically moves a centre by 0.1 eV, or by 0.3 for an early metal's d and 0.7 for a metal's p."}, "notes": ["Our DFT code projects the states on free atoms' orbitals, made orthogonal by Löwdin's method, and our own script averages over energy, so counts and shares are approximate.", "A shell's centre is the mean energy of the middle 80% of its filled states, over all its element's atoms, and its marks are the means around their 10% and 90% points. Its count includes its share of the bonds, so a formally empty shell has one too.", "Energies are from the Fermi level, and states are counted down to −12 eV, or −17 for Y 4d, Sn 5s and Sn 5p. A shell may have gaps between its marks, so its centre is a mean and needn't be a level. Weight in a distant band can pull a mark far out, and the centre too.", "Densities of states are of both spins, and are converged to about 5%, except beside narrow peaks and in dips. Those at the Fermi level are averaged over about 0.1 eV, so beside a steep edge they take in its tail.", "The rest of the states lies in shells that aren't named, such as most elements' outer s, or in no orbital, as between the atoms. Most metals' empty p shells aren't projected on, so their neighbours' counts and shares take in part of that weight.", "The d shell of Y is wide enough to take in part of the neighbours' states, so its weight in the filled states and at the Fermi level can be too high.", "These states are calculated without spin–orbit coupling, which would split Au 5d and Sn 5p."], "structure": {"cell": {"a": 4.642, "c": 9.486}, "sites": [["Y", "2c", "1/3", "2/3", 0.25], ["Au", "4f", "1/3", "2/3", 0.6008], ["Sn", "2a", 0, 0, 0]], "relaxed_in": "r²SCAN", "starting_structure": "a calculated one from the Open Quantum Materials Database"}, "values": {"filled_shells": {"Y 4d": {"electrons_per_atom": 2.1, "centre_eV": -2.79, "lower_mark_eV": -6.7, "upper_mark_eV": -0.3}, "Au 5d": {"electrons_per_atom": 9.6, "centre_eV": -4.97, "lower_mark_eV": -6.1, "upper_mark_eV": -3.5}, "Sn 5s": {"electrons_per_atom": 1.5, "centre_eV": -7.62, "lower_mark_eV": -9.5, "upper_mark_eV": -2.3}, "Sn 5p": {"electrons_per_atom": 3.2, "centre_eV": -3.02, "lower_mark_eV": -6.5, "upper_mark_eV": -0.4}}, "states_at_the_fermi_level_per_eV_per_atom": 0.4, "mean_states_per_eV_per_atom_in_ranges_from_the_fermi_level": {"−1.5 to 0 eV": 0.5, "−0.3 to 0 eV": 0.45, "0 to 0.3 eV": 0.36, "0 to 1.5 eV": 0.24}, "shares_at_the_fermi_level_percent": {"Y 4d": 39, "Sn 5p": 32, "Au 5d": 12, "Sn 5s": 3, "the rest": 14}, "states_at_the_fermi_level_per_eV_per_atom_of_its_element": {"Y 4d": 0.62, "Au 5d": 0.097, "Sn 5s": 0.046, "Sn 5p": 0.51}}, "ground_state": {"method": "r²SCAN", "program": "our DFT code", "energy_above_hull_meV_per_atom": 19, "magnetic_order": "none"}, "notes_on_the_results": {"notes": ["Within 1.5 eV of the Fermi level the density of states, per eV and atom and averaged over about 0.1 eV, is highest (0.64) at −0.45 eV. It stays above half of that from −2.23 to +0.28 eV, which reaches beyond those 1.5 eV. Within 1.5 eV of the Fermi level it is lowest (0.18) at +0.95 eV."]}, "run_times": {"this_property": ["Our DFT code, r²SCAN single point with density of states (8 atoms, 324 k-points, 1,792-point k-mesh for the density of states): 41 s on 4 vCPUs (AMD EPYC)."]}}